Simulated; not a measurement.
{"formula": "Zr3Rh2Zn", "space_group": "P4/mmm", "property": "relaxed structure and formation energy", "method": {"name": "r²SCAN", "program": "dft", "known_error": "On alloys and other crystals with few anions or none in our tests, it missed measured formation enthalpies by 0.05 eV per atom and volumes by 1.5% on average. Its competing phases and elements may have used any of our builds. Put on one zero, their energies agreed within 0.13 meV per atom in nine of ten, but about one magnetic run in fifty ended in another state."}, "notes": ["A learned potential took the relaxation's first steps, and DFT finished it. No distortion of lower symmetry was looked for, except any that an order of spins or orbitals brings, so the crystal may be unstable against one.", "The hull is built from a list of measured and predicted phases of these elements, in the same method. Most of those were relaxed by a learned potential and then loosely by DFT, which in a few left the potential's cell as it was.", "In our tests the cohesive energies of 22 transition metals missed by 0.4 eV per atom on average, and a compound carries its elements' errors in proportion.", "The states at the Fermi level are averaged over about 0.1 eV.", "A label such as Zr1 counts that element's sites, in the structure's order.", "The formation energy is relative to ω-Zr (lower in r²SCAN than its usual form), fcc Rh and hcp Zn.", "Our list of phases has no other structure of this formula, so none was compared."], "values": {"formation_energy_eV_per_atom": -0.64, "energy_above_hull_meV_per_atom": 48, "cohesive_energy_eV_per_atom": 5.54, "band_gap_eV": 0.0, "states_at_fermi_level_per_eV_per_atom": 0.71, "unenhanced_sommerfeld_coefficient_mJ_per_K2_per_mol_of_atoms": 1.68, "density_g_per_cm3": 8.44, "volume_Å3_per_atom": 17.86, "magnetic_order": "none", "dimensions_of_bonding": 3, "is_polar": false, "nearest_neighbours_Å": {"Zr–Rh": 2.83, "Zr–Zn": 2.88}, "neighbours": {"Zr1": "8 Rh at 2.85 Å and 6 Zr (2 at 3.12 and 4 at 3.36 Å)", "Zr2": "4 Rh at 2.83 Å, 4 Zn at 2.88 Å and 6 Zr (1 at 3.12, 1 at 3.26 and 4 at 3.36 Å)", "Rh": "8 Zr (4 at 2.83 and 4 at 2.85 Å), 1 Rh at 3.15 Å and 1 Zn at 3.17 Å", "Zn": "8 Zr at 2.88 Å and 2 Rh at 3.17 Å"}, "shortest_distances_of_other_pairs_Å": {"Zn–Zn": 3.36}, "lowest_mixture_of_other_formulas": [{"formula": "ZrRh", "space_group": "Pnma", "share_of_atoms": 0.667, "formation_energy_eV_per_atom": -0.871, "structure_is_from": "the Materials Project"}, {"formula": "ZrZn", "space_group": "Pm-3m", "share_of_atoms": 0.333, "formation_energy_eV_per_atom": -0.322, "structure_is_from": "the Materials Project"}], "energy_above_that_mixture_meV_per_atom": 48}, "structure": {"cell": {"a": 3.36, "c": 9.491}, "sites": [["Zr", "1a", 0, 0, 0], ["Zr", "2g", 0, 0, 0.3283], ["Rh", "2h", 0.5, 0.5, 0.1658], ["Zn", "1d", 0.5, 0.5, 0.5]], "relaxed_in": "r²SCAN", "before_relaxation": {"source": "a calculated one from the Alexandria database", "space_group": "P4/mmm", "cell": {"a": 3.363, "c": 9.649}, "sites": [["Zr", "1a", 0, 0, 0], ["Zr", "2g", 0, 0, 0.329], ["Rh", "2h", 0.5, 0.5, 0.1663], ["Zn", "1d", 0.5, 0.5, 0.5]]}}, "notes_on_the_results": {"notes": ["No lower state came from starting with parallel or opposed spins."]}, "run_times": {"relaxation_and_ground_state": ["The learned potential PET-MAD, first guess at the structure, which DFT may not use (6 atoms): 18 s on 4 vCPUs (Intel Xeon).", "r²SCAN single point, 11 runs: from 9 s (6 atoms, 288 k-points, light settings) to 29 s (12 atoms, 144 k-points, spin-polarised, light settings) on 4 vCPUs (AMD EPYC), summing to 3.1 min.", "r²SCAN relaxation (6 atoms, 384 k-points, 5 steps): 14 s on 4 vCPUs (AMD EPYC).", "r²SCAN relaxation (6 atoms, 864 k-points, 5 steps): 13 s on 16 vCPUs (AMD EPYC).", "r²SCAN single point with band energies (6 atoms, 384 k-points, bands at 205 k-points): 15 s on 4 vCPUs (AMD EPYC).", "Together these used 19 vCPU-minutes."]}}